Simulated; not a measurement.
{"formula": "Gd2SiBr2", "space_group": "P-3m1", "property": "magnetic ground state among collinear orders", "method": {"name": "r²SCAN+rVV10", "program": "dft", "known_error": "On compounds whose moments are Gd's in our tests, it told rightly whether a magnet has a net moment or is an antiferromagnet in 74 of 88, and gave a net moment to 14 of the 68 antiferromagnets. Its competing phases and elements may have used any of our builds. Put on one zero, their energies agreed within 0.13 meV per atom in nine of ten, but about one magnetic run in fifty ended in another state."}, "notes": ["The moments are spins alone, and a site's is that within a sphere whose radius is about 0.4 of its atom's shortest bond."], "caution": "Some of these results are doubtful; see the notes after them.", "structure": {"cell": {"a": 4.147, "c": 9.848}, "sites": [["Gd", "2d", "1/3", "2/3", 0.1642], ["Si", "1a", 0, 0, 0], ["Br", "2d", "1/3", "2/3", 0.6574]], "relaxed_in": "r²SCAN+rVV10", "starting_structure": "a calculated one from the Alexandria database"}, "values": {"magnetic_order": "antiferromagnetic", "kind_of_order_is_decided_in_this_method": true, "net_moment_μB_per_formula_unit": 0.0, "site_moments_μB": {"Gd": [7.04, -7.04]}, "list_of_orders": [{"order": "the ground state's order (spins opposed in 1/3 of the Gd–Gd pairs at 4.03 Å and 1/3 at 7.03 Å)", "energy_meV_per_magnetic_atom": -13.8}, {"order": "spins opposed in 1/3 of the Gd–Gd pairs at 4.03 Å and 2/3 at 7.03 Å", "energy_meV_per_magnetic_atom": -13.8}, {"order": "spins opposed in all of the Gd–Gd pairs at 4.03 Å and all at 7.03 Å", "energy_meV_per_magnetic_atom": -12.9}, {"order": "spins opposed in all of the Gd–Gd pairs at 4.03 Å and none at 7.03 Å", "energy_meV_per_magnetic_atom": -12.9}, {"order": "parallel spins", "energy_meV_per_magnetic_atom": 0}]}, "ground_state": {"method": "r²SCAN+rVV10", "program": "dft", "energy_above_hull_meV_per_atom": 0}, "notes_on_the_results": {"notes": ["By their coarse meshes of k-points, the list's energies can be several meV off.", "Spins are opposed in 1/3 of the Gd–Gd pairs at 4.02 Å and in 2/3 at 4.15 Å. The spins form (100) layers 1.2 to 2.4 Å apart, two up and two down.", "This is the lowest state found from eight collinear starts. The list's distances and energies, per Gd, are from rougher runs with fewer k-points, on the structure relaxed from parallel spins. With the two compared states relaxed and with the full k-points, this state lies 13.7 meV per Gd below parallel spins. The list leaves out further states, from −6.2 up.", "In r²SCAN+rVV10, a gap as narrow as this crystal's is often half the real one, or less."]}}